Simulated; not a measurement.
{"formula": "Mg5ZnO6", "space_group": "C2/m", "property": "point defect", "of": {"defect": "Cl on O's site", "site": ["O", "8j", 0.2472, 0.1687, 0.2479]}, "method": {"name": "r²SCAN supercell at one k-point, searched from several starting structures in PBEsol, corrected for its size, and set against HSE06's band edges", "program": "VASP 6.6.1, with our DFT code for the band edges and the permittivity, and pydefect 0.10.1 for the correction"}, "notes": ["Charges from +1 to −1 were calculated, in a supercell of 96 atoms whose images lie 10.3 Å apart. There, at one mean-value k-point, away from Γ, VASP relaxed eleven defect structures with PBEsol, and then, with r²SCAN, the best at each charge that the defect held. A relaxation stops, often at its first step in the second functional, once it is predicted to gain under 4 meV more in the first or 8 meV in the second, and that gain is counted. One that runs out of steps may have up to 50 meV left. The size correction (after Kumagai and Oba) uses a static permittivity of 11.3 to 11.4 by axis. Of two sites it is on the one that is lowest at a charge of +1, by 0.13 eV in PBEsol. Its other charges were started only there, and on another site its levels may differ.", "Cl₂ and O₂ are taken as no richer than at 1000 K and 1 bar, and all else is at 0 K.", "The remaining notes are on the crystal's structure and ground state.", "The gap in r²SCAN is typically 20 to 30% too narrow, by our tests."], "caution": "Some of these results are doubtful; see the notes after them.", "values": {"host_band_gap_eV": 5.5, "stable_charges": [1, 0], "transition_levels": [{"charges": "+1/0", "above_valence_band_eV": 5.46, "below_conduction_band_eV": 0.04, "kind": "shallow donor"}], "formation_energy_with_fermi_level_at_valence_band_top_eV": {"+1": 0.03, "0": 5.49}, "formation_energy_with_fermi_level_in_mid_gap_eV": 2.78, "growth_for_these_energies": {"favours_the_defect": "most", "chemical_potentials_from_elements_at_0_K_eV": {"Cl": -2.07, "O": -3.27}, "in_equilibrium_with": ["the phases into which the crystal would decompose, in its place", "elemental Zn", "solid ZnO from the Materials Project", "solid ZnCl₂ from the Materials Project"]}}, "structure": {"cell": {"a": 5.164, "b": 8.94, "c": 5.163, "beta": 109.51}, "sites": [["Mg", "2a", 0, 0, 0], ["Mg", "4g", 0, 0.3346, 0], ["Mg", "4h", 0, 0.1669, 0.5], ["Zn", "2d", 0, 0.5, 0.5], ["O", "4i", 0.2467, 0, 0.7535], ["O", "8j", 0.2472, 0.1687, 0.2479]], "relaxed_in": "r²SCAN", "starting_structure": "a calculated one from the Alexandria database"}, "ground_state": {"method": "r²SCAN", "program": "our DFT code", "energy_above_hull_meV_per_atom": 15, "magnetic_order": "none"}, "notes_on_the_results": {"notes": ["Aligned by the mean electrostatic potential, HSE06's valence-band top lies 0.93 eV below r²SCAN's, and its conduction-band bottom 0.13 eV above r²SCAN's, whose gap is 4.44 eV with the supercell's settings. Unless it is said below, a deep level stays put while those edges move, so its depth changes by that edge's shift.", "The level (+1/0) is shallow: no deeper state of its electron was found by a search that began in PBEsol, and a hydrogen-like model with a calculated band mass of 0.35 free-electron masses binds it by roughly 0.037 eV.", "At a charge of +1, it has 5 Mg at 2.33 Å and 1 Zn at 2.32 Å, where O had 5 Mg at 2.10 Å and 1 Zn at 2.13 Å.", "These energies put the crystal 15 meV per atom above its competing phases of other formulas, which is within the functional's error, so it is taken as level with them, which narrows the chemical potentials' range or fixes them.", "At a charge of −1 the extra electrons spread widely from each of the search's usual starting structures that settled in PBEsol, whose conduction band lies too low. So four distorted starting structures were relaxed again at a k-point where that band lies 1.03 eV higher. None gave a settled structure with those electrons localised in the gap. A DX centre isn't ruled out.", "Only the nearest neighbours are listed, so longer bonds may be left out. HSE06 often makes so wide a gap too narrow, by a few tenths of an eV or, in the widest, by over 2 eV, so levels may lie further from one edge or both than is given, and one just inside the true gap may be missed. The edges' error also passes into the formation energies of charged states, and of those with a shallow or localised carrier."], "on_the_method": {"known_error": "Twenty donors' levels were 0.15 eV from measured ones on average, but the seven deeper than 0.1 eV were 0.4 off and the worst 1.4; formation energies were 0.5 eV off for Schottky and Frenkel pairs, nearly all in halides, and a like calculation of neutral oxygen vacancies was 0.8 eV off."}}, "run_times": {"this_property": ["Our DFT code, r²SCAN single point (12 atoms, 84 k-points): 6 s on 4 vCPUs (AMD EPYC).", "Our DFT code, HSE06 single point with band energies (12 atoms, 60 k-points, bands at 2 k-points): 35 s on 16 vCPUs (AMD EPYC).", "Our DFT code, r²SCAN single point with band energies (12 atoms, 192 k-points, bands at 4 k-points): 11 s on 4 vCPUs (AMD EPYC).", "Our DFT code, r²SCAN DFPT Γ-point phonons, permittivity and Born charges with their ground state (12 atoms, 84 k-points, further k-points of its own for the field's response): 22 s on 16 vCPUs (AMD EPYC).", "pydefect, finite-size charge corrections, 13 runs: 2 to 3 s each on 4 vCPUs, summing to 28 s.", "Its runs, timed or not, include those on the perfect crystal, and any on an element, but not those behind its hull of competing phases."]}}